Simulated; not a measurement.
{"formula": "CaYAsS", "space_group": "R3m", "property": "orbital make-up of the electronic states", "method": {"name": "r²SCAN, with Löwdin's projections of the states", "program": "our DFT code", "known_error": "In our tests on 61 crystals, our DFT code and VASP agreed within 0.05 eV on a centre and 1 point on a share nine times in ten, but another choice of orbitals often changes a share by 10 to 60% of itself, and typically moves a centre by 0.1 eV, or by 0.3 for an early metal's d and 0.7 for a metal's p."}, "notes": ["Our DFT code projects the states on free atoms' orbitals, made orthogonal by Löwdin's method, and our own script averages over energy, so counts and shares are approximate.", "A shell's centre is the mean energy of the middle 80% of its filled states, over all its element's atoms, and its marks are the means around their 10% and 90% points. Its count includes its share of the bonds, so a formally empty shell has one too.", "Energies are from the valence-band top, and states are counted down to −17 eV. A shell may have gaps between its marks, so its centre is a mean and needn't be a level. Weight in a distant band can pull a mark far out, and the centre too.", "The shares of the highest filled and the lowest empty state are means over any states that are degenerate with them. Those within 0.3 eV can differ, since a flatter band nearby can outweigh that state.", "The rest of the states lies in shells that aren't named, such as most elements' outer s, or in no orbital, as between the atoms. Most metals' empty p shells aren't projected on, so their neighbours' counts and shares take in part of that weight.", "The empty d shell of Ca is projected on for the shares, and not for the counts.", "The d shells of Ca and Y are wide enough to take in part of the neighbours' states, so their weight in the filled states can be too high."], "structure": {"cell": {"a": 4.091, "c": 20.085}, "sites": [["Ca", "3a", 0, 0, 0], ["Y", "3a", 0, 0, 0.4978], ["As", "3a", 0, 0, 0.7533], ["S", "3a", 0, 0, 0.2468]], "relaxed_in": "r²SCAN", "starting_structure": "a calculated one from the Alexandria database"}, "values": {"filled_shells": {"Y 4d": {"electrons_per_atom": 1.8, "centre_eV": null, "lower_mark_eV": null, "upper_mark_eV": -0.8}, "As 4s": {"electrons_per_atom": 1.6, "centre_eV": -9.65, "lower_mark_eV": -9.9, "upper_mark_eV": -9.0}, "As 4p": {"electrons_per_atom": 4.4, "centre_eV": -1.43, "lower_mark_eV": -2.7, "upper_mark_eV": -0.7}, "S 3p": {"electrons_per_atom": 5.1, "centre_eV": -3.38, "lower_mark_eV": -4.2, "upper_mark_eV": -2.2}}, "shares_within_0.3_eV_of_the_valence_band_top_percent": {"As 4p": 63, "Y 4d": 17, "S 3p": 13, "Ca 3d": 6, "the rest": 2}, "shares_within_0.3_eV_of_the_conduction_band_bottom_percent": {"Y 4d": 56, "Ca 3d": 33, "As 4p": 5, "S 3p": 2, "the rest": 5}, "shares_of_the_highest_filled_state_percent": {"As 4p": 65, "S 3p": 17, "Y 4d": 15, "Ca 3d": 2, "the rest": 1}, "shares_of_the_lowest_empty_state_percent": {"Y 4d": 57, "Ca 3d": 35, "As 4p": 3, "the rest": 4}}, "ground_state": {"method": "r²SCAN", "program": "our DFT code", "energy_above_hull_meV_per_atom": 86, "magnetic_order": "none"}, "notes_on_the_results": {"notes": ["Part of Y 4d lies far down, among the s bands, which pull its lower mark down to −9.9 eV, and can pull its centre too, which comes out at −2.99 eV, so neither is given as a value.", "The remaining notes are on the crystal's structure and ground state.", "At its size, the gap in r²SCAN is typically 20 to 40% too narrow, by our tests, and can be under half the real one."]}, "run_times": {"this_property": ["Our DFT code, r²SCAN single point with density of states, 2 runs (4 atoms, 9×9×9 k-mesh, 16×16×16 k-mesh for the density of states): 47 to 51 s each on 4 vCPUs (AMD EPYC).", "Of these, the runs added for the analysis of the shells (methods run: r²SCAN) used 3.1 vCPU-minutes.", "Of these, the runs added for the analysis of the band edges (methods run: r²SCAN) used 3.4 vCPU-minutes.", "A calculation may also rest on runs that weren't added for it."]}}